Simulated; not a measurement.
{"formula": "K3TbY2S6", "space_group": "C2/m", "property": "refractive index and optical absorption", "method": {"name": "r²SCAN+rVV10 by independent particles, moved to HSE06's gap, without excitons, local fields, phonons or spin–orbit coupling", "program": "our DFT code", "known_error": "We have no test with 4f electrons held in the core, and in our tests on 54 other crystals with direct gaps over 1.2 eV, it missed the refractive index measured below the gap by 3% on average."}, "notes": ["The 4f electrons of Tb are held in the core, so every transition from or to them is missing, and the real crystal can absorb light below these onsets.", "The onsets share the error of HSE06's gap. In our tests on six semiconductors with 4f electrons in the core, HSE06's gap was narrower than the measured one, mostly an edge of absorption, by 0.35 eV on average and by up to 0.6.", "Coordinates of k are in the reciprocal axes of the conventional cell.", "The remaining notes are on the crystal's structure and ground state.", "Tb is calculated as trivalent, with its 4f electrons held in the core, so their moment and levels are left out. Its PAW file is pslibrary's, regenerated with an added f projector that was set by agreement with VASP.", "The gap in r²SCAN+rVV10 is usually too narrow, but the 4f levels that are left out, above all Pr's and Tb's, can really lie inside a wide gap, and make the real one narrower still."], "values": {"refractive_index_at_long_wavelengths": 2.15, "electronic_permittivity": 4.61, "refractive_index_at_589_nm": 2.24, "refractive_index_at_589_nm_by_polarisation": {"perpendicular to the ab plane": 2.16, "along b": 2.28, "along a": 2.28}, "birefringence_at_long_wavelengths": 0.097, "birefringence_at_589_nm": 0.122, "abbe_number": 16, "onset_of_direct_absorption_at_1_per_μm_eV": 3.96, "onset_above_band_gap_eV": 0.7, "onset_of_direct_absorption_at_10_per_μm_eV": 4.03, "direct_absorption_at_589_nm_per_μm": 0, "efficiency_of_an_ideal_solar_cell_0.5_μm_thick_by_direct_absorption_percent": 0.0}, "structure": {"cell": {"a": 6.978, "b": 12.089, "c": 7.631, "beta": 107.75}, "sites": [["K", "2a", 0, 0, 0], ["K", "4g", 0, 0.3335, 0], ["Tb", "2d", 0, 0.5, 0.5], ["Y", "4h", 0, 0.1667, 0.5], ["S", "4i", 0.2341, 0, 0.7046], ["S", "8j", 0.2353, 0.3329, 0.7047]], "relaxed_in": "r²SCAN+rVV10", "starting_structure": "a calculated one from the Alexandria database"}, "ground_state": {"method": "r²SCAN+rVV10", "program": "our DFT code", "energy_above_hull_meV_per_atom": 0, "magnetic_order_without_4f_moments": "none"}, "notes_on_the_results": {"notes": ["Every transition is moved up by 0.63 eV, which makes the least direct gap 3.67 eV, as in HSE06. The band gap in HSE06 is 3.25 eV, and without phonons nothing is absorbed between the two.", "The transition across r²SCAN+rVV10's least direct gap, at a point near k = (0, 0.89, 0), is forbidden or nearly so: its Kane energy 2|p|²/m is under 0.01 eV. The first transition at that point whose mean Kane energy is 1 eV or more lies 0.39 eV higher.", "The polarisations' onsets lie close together: their spread, from where one reaches 1 per μm to where all do, is 0.03 eV.", "Up to 11 eV, the mean ε₂, smoothed by 0.1 eV, has peaks of 7.4 at 4.7 eV, 7.6 at 7.1 eV and 7.5 at 8.2 eV."]}, "run_times": {"this_property": ["Our DFT code, HSE06 single point with band energies (12 atoms, 36 k-points, bands at 4 k-points): 1.9 min on 16 vCPUs (Intel Xeon).", "Our DFT code, r²SCAN+rVV10 single point with independent-particle optics (12 atoms, 4×4×4 k-mesh, 119 bands, k·p interpolation between the k-points): 76 s on 4 vCPUs (Intel Xeon).", "Our DFT code, r²SCAN+rVV10 single point with independent-particle optics (12 atoms, 4×4×4 k-mesh, 1 k-point for the optics, 40 empty bands): 36 s on 4 vCPUs (Intel Xeon).", "Together these used 39 vCPU-minutes."]}}